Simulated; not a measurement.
{"property": "adsorption energy", "adsorbate": "TaF5", "adsorbate_name": "tantalum pentafluoride", "adsorbate_formula": "F5Ta", "surface": "TiN(111), with a full layer of NH in the places of the next N", "series": ["Adsorption of compounds of Ta on TiN(111), with a full layer of NH in the places of the next N, changing the ligands"], "definition": "The energy of the slab with one adsorbate, less those of the relaxed clean slab and the free adsorbate, so that a negative one means binding. It has no zero-point, thermal or spin–orbit term.", "method": "Plane-wave PAW DFT, with a dipole correction and Gaussian smearing of 0.2 eV, extrapolated to none. r²SCAN+rVV10 relaxed the slabs at a cutoff of 570 eV with a shifted 2×2 mesh, and their energies are single points with a shifted 3×3 mesh. rev-vdW-DF2 and vdW-DF2 each relaxed the lowest structure and its references again, with no search of its own (so a looser form may be lower in it) and with the slab scaled to its own lattice, at 510 eV (570 for vdW-DF2). The free adsorbate is in a box, at Γ with 0.01 eV of smearing. The DFT code's cutoffs are the middle of a smooth edge, and its single points have its search for lower electronic states. The slab's runs have no spin.", "slab": "The slab was cut from the bulk crystal, with 7 atomic layers, of which 4 are Ti. The lowest 3 are held at the bulk's places. A held layer of O covers its back. Its cell has 48 Ti, 48 N, 12 H and 12 O, and one adsorbate on one side, which is 1.08 per nm².", "search": "The learned potential PET-MAD with D3 and another learned potential proposed poses from 208 starts and 48 further moves. DFT took a few steps in 8 trials, and went on to relax 3. The search was for the whole molecule, and didn't look for its reactions, whose products may lie much lower. Starts were put in contact, so a barrier may lie between the gas and a structure here.", "known_errors": "This sort of face wasn't checked against measurements. On others r²SCAN+rVV10 mostly bound small adsorbates too strongly, with mean errors of 23% for atoms, radicals and CO on bare metals, 31% for other molecules there and 41% on bare conducting compounds. Against the RPA on its own structures, on Cu, Ru, Mo and TiN, r²SCAN+rVV10 bound molecules more strongly by 0.42 eV on average (44%, in 38 cases), and atoms and radicals by 0.45 eV (12%, in 17). rev-vdW-DF2 did so by 21% and 13%. In 70 random cases, two searches that were at least as thorough as this one differed by over 0.05 eV in five (by up to 1.2 eV, or about 50%), and in a sixth only one of them found a minimum with the molecule whole. So a lower structure is missed in a few per cent or more. In 25 cases, 1.3 to 2 times the area moved the energy by 0.02 eV on average (1%), and 0.19 at most. On ten metallic faces two more held layers moved CO's and O's energies by 0.06 eV on average (2%), and by 0.13 at most.", "notes": ["The full, ordered layer is an idealised ending.", "The energies count from a single molecule, but its vapour can be largely dimers or larger clusters, from which it would bind less strongly."], "adsorption_energy_eV": {"r²SCAN+rVV10": -1.39, "rev-vdW-DF2": -1.09, "vdW-DF2": -0.96}, "agreement": "The 3 functionals agree on the sign. They span 0.43 eV, or 31% of r²SCAN+rVV10's value.", "log10_of_the_desorption_rate_per_s": {"about": "Only an estimate, which takes the binding energy for the barrier. Its prefactor of 1e16 per second is assumed, and could be off by two or three powers of ten. Each 0.1 eV of error in the energy is about another, and r²SCAN+rVV10 mostly binds too strongly, so the true rate is probably higher, and may lie outside the range. A reaction may come first.", "150 °C": {"r²SCAN+rVV10": -1, "range_over_the_functionals": [-1, 5]}, "300 °C": {"r²SCAN+rVV10": 4, "range_over_the_functionals": [4, 8]}}, "in_r²SCAN+rVV10": {"geometry": {"about": "A bond here is a distance within 0.4 Å of the sum of two covalent radii, or 0.3 Å with H.", "binding": "Its Ta is bonded to 1 N of the surface. It accepts 5 hydrogen bonds. Within the slab 1 Ti–H bond formed.", "bonds_to_the_surface": {"adsorbate Ta (which had bonds to 5 F) to surface N (which had bonds to 1 H and 3 Ti)": {"ang": [2.19], "bond_index_ICOBI": [0.59]}}, "hydrogen_bonds_ang": [{"surface N–H···F": 1.85}, {"surface N–H···F": 1.87}, {"surface N–H···F": 2.08}, {"surface N–H···F": 2.08}, {"surface N–H···F": 2.19}], "height_of_its_lowest_F_over_the_outermost_N_ang": 2.38, "its_most_changed_bonds_free_and_adsorbed_ang": {"Ta–F": [[1.842, 1.919], [1.842, 1.904], [1.877, 1.909], [1.877, 1.907]]}, "largest_move_in_the_slab_but_for_H_ang": {"N": 0.29}, "shortest_distance_to_its_periodic_images_ang": 6.53}, "parts_of_the_energy_eV": {"straining_the_slab": 1.19, "straining_the_adsorbate": 1.25, "joining_the_two_in_those_shapes": -3.83}, "rVV10's_term_within_the_whole_eV": -0.4, "bader_charges_e": {"net_on_the_adsorbate's_atoms": -0.26, "at_its_closest_bonds_before_and_after": {"adsorbate Ta (which had bonds to 5 F)": [3.2, 3.21], "surface N (which had bonds to 1 H and 3 Ti)": [-1.45, -1.6]}}, "dipole_of_the_free_adsorbate_debye": 0.01, "work_function_clean_and_covered_eV": [2.49, 4.86], "vibrations": {"about": "Harmonic and unscaled. The slab is fixed but for atoms bonded to the adsorbate (unless 6.5 or more times as heavy as their partner), so some modes are partly the slab's. The zero-point change is with all of it fixed. The adsorbed list has only modes with over 12% of their kinetic energy on the adsorbate, so it may lack the Ta–N stretching against the surface, in which mostly the slab's lighter atom moves. Modes against the surface are rough, and those under 100 cm⁻¹ aren't listed.", "free_per_cm": [738, 713, 711, 660, 649, 280, 279, 237, 204, 203, 104, 102], "adsorbed_per_cm": [691, 628, 582, 580, 574, 506, 276, 270, 266, 255, 185, 181, 173, 108, 104], "change_of_zero_point_energy_on_adsorption_eV": 0.01}, "other_relaxed_structures": [{"binding": "Its Ta is bonded to 1 N of the surface. It accepts 4 hydrogen bonds. Within the slab 1 Ti–H bond formed.", "closest_bonds": ["adsorbate Ta (which had bonds to 5 F) to surface N (which had bonds to 1 H and 3 Ti), 2.19 Å"], "energy_from_the_same_zero_eV": -1.38}], "structure": {"about": "In Å, from the slab's nearest atom, with z along the outward normal.", "cell_ang": [[10.347, 0.0, 0.0], [-5.174, 8.961, 0.0], [0.0, 0.0, 31.0]], "adsorbate": ["Ta -0.24 2.89 1.47", "F -2.14 2.95 1.41", "F -0.25 4.80 1.51", "F -0.18 2.89 3.34", "F -0.37 0.99 1.52", "F 1.68 2.85 1.47"], "nearest_atoms_of_the_slab": ["H 0.00 0.00 0.00", "H 0.02 5.85 0.00", "H -2.57 4.42 0.02", "H -2.59 1.46 0.02", "H 1.05 3.12 -0.50", "N 0.05 2.92 -0.70", "H 2.62 1.49 0.03", "H 2.65 4.44 0.03", "N 0.04 -0.07 -1.01", "N 0.05 5.96 -1.01", "N -2.54 1.44 -1.00", "N -2.54 4.46 -1.00", "N 2.63 1.46 -0.99", "N 2.62 4.43 -0.98", "H -5.13 2.94 0.03", "Ti -1.66 2.96 -2.02", "H -2.54 -1.53 0.03", "H -2.54 7.42 0.03", "Ti 0.91 4.50 -2.10", "Ti 0.91 1.41 -2.06", "N -5.13 2.95 -0.99"]}}, "as_the_other_functionals_relaxed_it": {"rev-vdW-DF2": {"lattice_longer_by_percent": 0.1, "bond_from_its_Ta_to_N_ang": 2.21}, "vdW-DF2": {"lattice_longer_by_percent": 2.5, "binding": "Its Ta is bonded to 1 N of the surface. It accepts 4 hydrogen bonds. Within the slab 1 Ti–H bond formed.", "bond_from_its_Ta_to_N_ang": 2.26}}, "orbital_levels_from_the_vacuum_eV": {"about": "An empty level within 1.2 eV of the vacuum is left out.", "r²SCAN+rVV10": {"free_adsorbate": {"highest_filled": -10.66, "lowest_empty": -3.19}}}, "runs_below": "They are those on the slab with its adsorbate, and any that ran out of memory. The references' had like inputs, and are left out with their warnings. The first steps were stopped after six on purpose, which the DFT code can call a failure.", "run_times": ["relaxations with a learned potential, and not DFT (126 atoms): 23 s on one shared H100.", "search for poses with the learned potential PET-MAD-S 1.6.0 and D3 (126 atoms): 1,147 s on 16 vCPUs (Intel Xeon).", "r²SCAN+rVV10 first steps from several poses in the DFT code, 2 runs (126 atoms): 955 to 1,950 s each on 8 vCPUs (Intel Xeon).", "r²SCAN+rVV10 relaxation, 3 runs (126 atoms): 121 to 1,626 s each on 8 vCPUs (AMD EPYC, Intel Xeon).", "r²SCAN+rVV10 forces at displaced structures, for vibrations, in the DFT code (126 atoms): 6,401 s on 8 vCPUs (Intel Xeon).", "run in the DFT code that needed more memory, 2 runs: 398 to 2,098 s each on 8 vCPUs (AMD EPYC, Intel Xeon).", "r²SCAN+rVV10 single point (126 atoms): 645 s on 16 vCPUs (Intel Xeon).", "r²SCAN+rVV10 single point (126 atoms): 574 s on 8 vCPUs (AMD EPYC).", "rev-vdW-DF2 relaxation (126 atoms): 409 s on 8 vCPUs (Intel Xeon).", "rev-vdW-DF2 single point (126 atoms): 202 s on 8 vCPUs (Intel Xeon).", "vdW-DF2 relaxation (126 atoms): 969 s on 8 vCPUs (Intel Xeon).", "vdW-DF2 single point (126 atoms): 113 s on 16 vCPUs (AMD EPYC)."]}